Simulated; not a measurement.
{"formula": "Sc2TeS2", "space_group": "Immm", "property": "point defect", "of": {"defect": "F on Te's site"}, "method": {"name": "r²SCAN+rVV10 supercell at one k-point, searched from several starting structures in PBEsol, corrected for its size, and set against HSE06's band edges", "program": "VASP 6.6.1, with our DFT code for the band edges and the permittivity, and pydefect 0.10.1 for the correction"}, "notes": ["Charges from +1 to −1 were calculated, in a supercell of 50 atoms whose images lie 10.9 Å apart. There, at one mean-value k-point, away from Γ, VASP relaxed nine defect structures with PBEsol, and then, with r²SCAN+rVV10, the best at each charge that the defect held. A relaxation stops, often at its first step in the second functional, once it is predicted to gain under 4 meV more in the first or 8 meV in the second, and that gain is counted. One that runs out of steps may have up to 50 meV left. The size correction (after Kumagai and Oba) uses a static permittivity of 17 to 24 by axis.", "F₂ is taken as no richer than at 1000 K and 1 bar, and all else is at 0 K.", "Only the nearest neighbours are listed, so longer bonds may be left out.", "The remaining notes are on the crystal's structure and ground state.", "Without spin–orbit coupling, a narrow gap in r²SCAN+rVV10 of a compound of Sb, Te, Hg or Tl can be too wide as well as too narrow."], "caution": "Some of these results are doubtful; see the notes after them.", "structure": {"cell": {"a": 3.9, "b": 5.079, "c": 12.531}, "sites": [["Sc", "4i", 0, 0, 0.1707], ["Te", "2b", 0, 0.5, 0.5], ["S", "4j", 0.5, 0, 0.3044]], "relaxed_in": "r²SCAN+rVV10", "starting_structure": "a calculated one, made by putting other elements into a structure from the Materials Project or the Crystallography Open Database and relaxing it with the learned potential PET-OMat"}, "values": {"host_band_gap_eV": 1.53, "stable_charges": [1, 0], "further_charges_may_be_stable": true, "transition_levels": [{"charges": "+1/0", "above_valence_band_eV": 1.5, "below_conduction_band_eV": 0.03, "kind": "shallow donor"}], "formation_energy_with_fermi_level_at_valence_band_top_eV": {"+1": 0.39, "0": 1.9}, "formation_energy_with_fermi_level_in_mid_gap_eV": 1.16, "growth_for_these_energies": {"favours_the_defect": "most", "chemical_potentials_from_elements_at_0_K_eV": {"F": -4.78, "Te": -0.54}, "in_equilibrium_with": ["the phases into which the crystal would decompose, in its place", "solid Sc₂S₃ from the Materials Project", "solid Sc₂Te₃ from the Materials Project", "solid ScF₃ from the Materials Project", "solid Sc₃S₄ (structure by analogy)"]}}, "ground_state": {"method": "r²SCAN+rVV10", "program": "our DFT code", "energy_above_hull_meV_per_atom": 25, "magnetic_order": "none"}, "notes_on_the_results": {"notes": ["Aligned by the mean electrostatic potential, HSE06's valence-band top lies 0.19 eV below r²SCAN+rVV10's, and its conduction-band bottom 0.28 eV above r²SCAN+rVV10's, whose gap is 1.05 eV with the supercell's settings. These values leave out spin–orbit coupling, which narrows the ground state's gap by 0.08 eV. Unless it is said below, a deep level stays put while those edges move, so its depth changes by that edge's shift.", "The level (+1/0) is shallow: no deeper state of its electron was found by a search that began in PBEsol, and a hydrogen-like model with a calculated band mass of 0.64 free-electron masses binds it by roughly 0.025 eV.", "At a charge of +1, it has 2 Sc at 2.08 Å, where Te had 4 Sc at 2.89 Å (of which 2 Sc are now 3.99 Å away), and lies 1.0 Å off the site.", "These energies put the crystal 25 meV per atom above its competing phases of other formulas, which is within the functional's error, so it is taken as level with them, which narrows the chemical potentials' range or fixes them.", "At a charge of −1 the extra electrons spread widely from each of the search's usual starting structures that settled in PBEsol, whose conduction band lies too low. So three distorted starting structures were relaxed again at a k-point where that band lies 0.17 eV higher. None gave a settled structure with those electrons localised in the gap. A DX centre isn't ruled out."], "on_the_method": {"known_error": "Twenty donors' levels were 0.15 eV from measured ones on average, but the seven deeper than 0.1 eV were 0.4 off and the worst 1.4; formation energies were 0.5 eV off for Schottky and Frenkel pairs, nearly all in halides, and a like calculation of neutral oxygen vacancies was 0.8 eV off."}}, "run_times": {"this_property": ["Our DFT code, r²SCAN single point, 2 runs (5 atoms): 5 s (72 k-points) and 12 s (320 k-points) on 4 vCPUs (AMD EPYC).", "Our DFT code, r²SCAN single point with band energies, 3 runs (5 atoms, 72 k-points): from 7 s (bands at 12 k-points) to 46 s (bands at 109 k-points) on 4 vCPUs, summing to 61 s.", "Our DFT code, HSE06 single point with band energies (5 atoms, 144 k-points, bands at 6 k-points): 1.8 min on 16 vCPUs (Intel Xeon).", "Our DFT code, r²SCAN single point with band energies (5 atoms, 243 k-points, bands at 4 k-points): 4 s on 4 vCPUs (AMD EPYC 9R45).", "Our DFT code, r²SCAN DFPT Γ-point phonons, permittivity and Born charges with their ground state (5 atoms, 144 k-points, 576-point k-mesh for the density and further k-points of its own for the field's response): 1.9 min on 4 vCPUs (Intel Xeon Platinum 8375C).", "pydefect, finite-size charge corrections, 8 runs: 2 to 4 s each on 4 vCPUs (AMD EPYC), summing to 22 s.", "Its runs, timed or not, include those on the perfect crystal, and any on an element, but not those behind its hull of competing phases."]}}